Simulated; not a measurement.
{"title": "SiH₂CH₃* → SiH₂* + CH₃*, at the two atoms of one dimer (Si–SiH₂CH₃ and Si–H) on Si₀.₅Ge₀.₅(001)-2×1, strained to the lattice of Si (−2.0%)", "sort": "decomposition of an adsorbed fragment", "process": "epitaxy on Si₀.₅Ge₀.₅ from the vapour, or its doping, pretreatment or contamination", "equation": "SiH₂CH₃* → SiH₂* + CH₃*", "surface": "Si₀.₅Ge₀.₅(001)-2×1, strained to the lattice of Si (−2.0%): rows of dimers, eight to a cell. It is clean but for the reacting site. The site is the two atoms of one dimer (Si and Si), of which the first bears SiH₂CH₃ and the second H. In the equation, * marks a group on the surface.", "series": [{"series": "decomposition of an adsorbed fragment, as the reaction changes (crystal: Si₀.₅Ge₀.₅; face: (001)-2×1; cover of the other sites: none; site: the two atoms of one dimer; other atom's group: H; strain: that of growth on Si)", "what_changes": "the reaction", "here": "SiH₂CH₃* → SiH₂* + CH₃*, at the two atoms of one dimer (Si–SiH₂CH₃ and Si–H)"}, {"series": "decomposition of an adsorbed fragment, as the crystal changes (reaction: SiH₂CH₃* → SiH₂* + CH₃*; face: (001)-2×1; cover of the other sites: none; other atom's group: H; strain: that of growth on Si; at the two atoms of one dimer (Si–SiH₂CH₃ and Si–H))", "what_changes": "the crystal", "here": "Si₀.₅Ge₀.₅"}], "method": {"slab": "The slab has 7 atomic layers, and was built, before its strain, at the weighted mean of the r²SCAN+rVV10 lattice constants of Si and Ge. Its atoms are in one fixed random arrangement, apart from the site's, and other arrangements would give other values. Its lowest two layers are held, as is the underside's ending of H. The top's reconstruction and cover were chosen, and weren't tested against others. For this record DFT relaxed all but the 64 held atoms of the slab's 152 (Ge₅₅Si₅₈CH₃₈), in a periodic cell of 15.37 by 15.37 Å at 90° (2.36 nm²) that is 27.5 Å high.", "dft": "Plane-wave PAW DFT in our DFT code, with a cutoff of 510 eV (around which the plane waves fade out), the single k-point (0.25, 0.25), Gaussian smearing of 0.02 eV and a dipole correction. Structures were converged on r²SCAN+rVV10's own forces, to 0.03 eV/Å unless a doubt says otherwise, by our optimiser, in which a learned potential only chooses the next point. Each energy is then a single point with a search for lower electronic states, magnetic ones included. The values in HSE06-D3(BJ), rev-vdW-DF2 and RPBE are such single points on r²SCAN+rVV10's structures, and not those methods' own minima or saddles. RPBE has no dispersion term, so can put a state that dispersion binds, as it does a large adsorbed molecule, far too high.", "search": "Paths were searched with the potential PET-MAD (PET-MAD-S 1.6, learned from r²SCAN without spin), with D3(BJ) added. From 13 choices of reacting atoms it relaxed 101 poses with the bonds half made, tried to climb from 16 of them to saddles, and drove the bonds from 10 other starts, and found 6 paths, repeats included. The choices were of these sorts: the group's CH₃ moves to a surface Ge atom that is two bonds from its site, and its Si atom bonds to a surface Si atom that is bonded to its site; the group's CH₃ moves to a surface Ge atom that is two bonds from its site, and its Si atom bonds to a surface Si atom that is two bonds from its site; the group's CH₃ moves to a surface Ge atom that is two bonds from its site, and its Si atom bonds to a surface Si atom that is three or more bonds from its site; the group's CH₃ moves to a surface Si atom that is two bonds from its site, and its Si atom bonds to a surface Si atom that is bonded to its site; the group's CH₃ moves to a surface Si atom that is two bonds from its site, and its Si atom bonds to a surface Ge atom that is two bonds from its site; the group's CH₃ moves to a surface Si atom that is two bonds from its site, and its Si atom bonds to a surface Si atom that is three or more bonds from its site; the group's CH₃ moves to a surface Si atom that is three or more bonds from its site, and its Si atom bonds to a surface Si atom that is bonded to its site; the group's CH₃ moves to a surface Si atom that is three or more bonds from its site, and its Si atom bonds to a surface Ge atom that is two bonds from its site; and 2 more. 3 of the lowest paths were then tried in DFT. The record gives one that runs downhill from the gas if there is one, and otherwise the lowest, preferring those without side reactions. Each saddle has a negative curvature in DFT, and was followed down on both sides. A lower path, or another reaction altogether, may exist.", "zero_point_terms": "They are harmonic, from the vibrations of 16 atoms at and around the reacting bonds, with all the others held. Each is for r²SCAN+rVV10's own states, and needn't suit a method whose value is between others.", "warnings": "The optimiser's points go through the program's interface for dynamics, which can warn of a trajectory's energy whenever the search jumps to an unrelated structure. A real change of electronic state at a given structure shows against its single point, and is then listed as a doubt."}, "known_errors": ["This sort of step missed our check against measurements. Against a barrier that we estimated from the measured lifetime of SiH₃ on Si(001) and an assumed prefactor, with zero-point terms added and the lowest of our mechanisms, r²SCAN+rVV10 was 0.34 eV too low (36% of its size). On the same structures the error was 0.34 eV (37%) in HSE06-D3(BJ), 0.53 eV (56%) in rev-vdW-DF2, 0.40 eV (43%) in RPBE.", "In 94 random steps of this kind, a second search with two to four times the tries found a path more than 0.1 eV lower, or one with no barrier, in 6, where barriers averaged 1.0 eV. Six slower ones hadn't ended, and neither search can find a mechanism that wasn't among its routes.", "On our structures, mostly of non-metals, VASP's single points repeated 133 of r²SCAN+rVV10's barriers to 0.008 eV on average (1% of their mean size), and 159 reaction energies to 0.012 eV (1%). A finer k-mesh moved such values by under 0.01 eV on average (under 1%), and by 0.17 eV at most.", "Energies are electronic ones, extrapolated to no smearing, with no zero-point, thermal or entropy terms and no spin–orbit coupling. They hold for this slab and coverage, and the slab's size wasn't varied for this case."], "doubts": ["Some of these results are doubtful; see the notes after them."], "reacting_bonds": {"site_and_mechanism": "the group's CH₃ moves to a surface Si atom that is two bonds from its site, and its Si atom bonds to a surface Ge atom that is two bonds from its site", "bonds_to_form": ["C147–Si15", "Si146–Ge7"], "bonds_to_break": ["Si146–C147"]}, "outcome": "Two saddles were found on the path.", "values": [{"quantity": "barrier", "definition": "The energy of saddle 1 less that of the surface before the step. It's the path's largest rise from a minimum to a later saddle. The path itself starts 0.04 eV above the latter, and no barrier between those two was calculated.", "eV": {"r²SCAN+rVV10": 1.24, "HSE06-D3(BJ)": 1.3, "rev-vdW-DF2": 1.22, "RPBE": 1.34}, "agreement": "The slab's 3 methods with dispersion span 0.08 eV, or 6% of r²SCAN+rVV10's value.", "zero_point_term_to_add_eV": {"r²SCAN+rVV10": -0.04}}, {"quantity": "reverse barrier", "definition": "The energy of saddle 1 less that of the path's end. It's the largest such rise on the way back from the path's end.", "eV": {"r²SCAN+rVV10": 1.38, "HSE06-D3(BJ)": 1.28, "rev-vdW-DF2": 0.96, "RPBE": 1.08}, "agreement": "The slab's 3 methods with dispersion span 0.42 eV, or 30% of r²SCAN+rVV10's value.", "zero_point_term_to_add_eV": {"r²SCAN+rVV10": -0.03}}, {"quantity": "reaction energy", "definition": "The energy of the path's end less that of the surface before the step. It's negative where the step releases energy. The product is the minimum in which this path ends, relaxed again from a start with unpaired spins, and may not be the lowest.", "eV": {"r²SCAN+rVV10": -0.14, "HSE06-D3(BJ)": 0.02, "rev-vdW-DF2": 0.26, "RPBE": 0.26}, "agreement": "The slab's 3 methods with dispersion disagree on the sign, and span 0.40 eV, or 286% of r²SCAN+rVV10's value. RPBE, without dispersion, has the opposite sign to r²SCAN+rVV10.", "zero_point_term_to_add_eV": {"r²SCAN+rVV10": -0.01}}, {"quantity": "reaction energy to the lowest product found", "definition": "The same equation's energy, to the lowest product of a separate search over sites and conformers, which a learned potential proposed and DFT relaxed. No path to that product was calculated. This case's series take this value. Its route or site, before it relaxed: the group's CH₃ moves to a surface Si atom that is three or more bonds from its site, and its Si atom bonds to a surface Si atom that is two bonds from its site. In it Si8 is bonded to C147, Ge24, Ge20 and Ge7; Si15 is bonded to Si27, Si31, Si146 and Ge16; Si146 is bonded to H151, H152, Si15 and Si11; C147 is bonded to H148, H150, H149 and Si8.", "eV": {"r²SCAN+rVV10": -0.54, "HSE06-D3(BJ)": -0.39, "rev-vdW-DF2": -0.19, "RPBE": -0.21}, "agreement": "The slab's 3 methods with dispersion agree on the sign, and span 0.35 eV, or 65% of r²SCAN+rVV10's value. RPBE, without dispersion, has the same sign as r²SCAN+rVV10."}], "rate_constants": {"about": "log₁₀ of rates in s⁻¹ over one saddle at one site, by harmonic transition-state theory. Each takes its method's energies, and r²SCAN+rVV10's quantum vibrations of the atoms that the zero-point terms cover, with those under 50 cm⁻¹ raised to that. The spread is that of the methods with dispersion. It isn't the whole error, since tunnelling, other paths, anharmonic motion and the other atoms' entropy are left out. None is given where a barrier is too low for the theory, or from a molecule that the method binds by under 3kT. They haven't been checked against measurements, and aren't rates of growth or etching.", "tables": [{"of": "From the surface before the step over saddle 1.", "rates": [{"celsius": 400, "log10_per_second": {"r²SCAN+rVV10": 3.0, "HSE06-D3(BJ)": 2.5, "rev-vdW-DF2": 3.1, "RPBE": 2.2}, "spread_in_decades": 0.6}, {"celsius": 600, "log10_per_second": {"r²SCAN+rVV10": 5.0, "HSE06-D3(BJ)": 4.7, "rev-vdW-DF2": 5.1, "RPBE": 4.5}, "spread_in_decades": 0.4}, {"celsius": 800, "log10_per_second": {"r²SCAN+rVV10": 6.4, "HSE06-D3(BJ)": 6.1, "rev-vdW-DF2": 6.4, "RPBE": 5.9}, "spread_in_decades": 0.3}, {"celsius": 1000, "log10_per_second": {"r²SCAN+rVV10": 7.3, "HSE06-D3(BJ)": 7.0, "rev-vdW-DF2": 7.3, "RPBE": 6.9}, "spread_in_decades": 0.3}]}, {"of": "Backwards from the path's end over saddle 1.", "rates": [{"celsius": 400, "log10_per_second": {"r²SCAN+rVV10": 2.5, "HSE06-D3(BJ)": 3.2, "rev-vdW-DF2": 5.6, "RPBE": 4.7}, "spread_in_decades": 3.1}, {"celsius": 600, "log10_per_second": {"r²SCAN+rVV10": 4.8, "HSE06-D3(BJ)": 5.4, "rev-vdW-DF2": 7.2, "RPBE": 6.5}, "spread_in_decades": 2.4}, {"celsius": 800, "log10_per_second": {"r²SCAN+rVV10": 6.3, "HSE06-D3(BJ)": 6.8, "rev-vdW-DF2": 8.2, "RPBE": 7.7}, "spread_in_decades": 1.9}, {"celsius": 1000, "log10_per_second": {"r²SCAN+rVV10": 7.3, "HSE06-D3(BJ)": 7.7, "rev-vdW-DF2": 8.9, "RPBE": 8.5}, "spread_in_decades": 1.6}]}]}, "notes": ["The search met a form of the surface 0.07 eV below the one that it began from, and energies count from the lower. A state that doesn't share that form may be too high by about as much.", "Some of this surface's bare mixed dimers have Si up, as a row's tilts were started alternating. ", "HSE06-D3(BJ)'s values are less sure, since the program warned of the surface before the step, saddle 1, saddle 2 and the path's end (dispersion reference change)."], "states": {"about": "All of these are r²SCAN+rVV10's, unless a key names another method. An atom's number is its place in the cell, and a bonded neighbour is any atom within about 1.3 times the sum of the covalent radii, which at a saddle can be a mere contact. Energies count from the surface before the step, with any arriving gas far away. An imaginary wavenumber is from DFT's curvature along a direction that the optimiser's model gave, so its size is a lower limit. Stiff vibrations are the harmonic ones above 1300 cm⁻¹, of the atoms around the reacting bonds alone. Bader's charges are left out where their basins were doubtful, and on a slab with covalent bonds between like atoms, where their signs can mislead. Löwdin's are on another scale, and are too positive by the electrons that their orbitals miss, as their mean shows. Atoms' moments are Hirshfeld's. A slab's gap and edges are those of the whole thin slab at its k-points, surface states and underside included, so they aren't the material's own. Those points omit Γ, so they can overstate even the slab's gap, and serve only to compare states. The dipole is the whole cell's, and is positive where its positive end is on top.", "in_order": [{"state": "the surface before the step", "is": "a minimum", "energy_eV": 0.0, "lengths_Å": {"C147–Si15": 4.66, "Si146–Ge7": 4.44, "Si146–C147": 1.88}, "stiff_vibrations_per_cm": [1441, 1450, 2192, 2200, 3003, 3088, 3103], "bonded_neighbours_Å": {"Ge7": "Si8 2.42, Ge19 2.51, Ge23 2.52", "Si15": "Si31 2.37, Si27 2.39, Ge16 2.38", "Si146": "H152 1.49, H151 1.49, C147 1.88, Si11 2.34", "C147": "H148 1.09, H149 1.09, H150 1.09, Si146 1.88"}, "loewdin_charges_e": {"Ge7": -0.12, "Si15": -0.12, "Si146": 0.61, "C147": -0.74, "mean of all atoms": 0.03}, "gap_eV": {"r²SCAN+rVV10": 0.8, "HSE06-D3(BJ)": 1.18}, "band_edges_from_the_vacuum_eV": {"r²SCAN+rVV10": {"highest_filled": -5.15, "lowest_empty": -4.35}, "HSE06-D3(BJ)": {"highest_filled": -5.3, "lowest_empty": -4.12}}, "dipole_e_Å": -0.08}, {"state": "the path's start", "is": "a minimum", "energy_eV": 0.04, "lengths_Å": {"C147–Si15": 3.89, "Si146–Ge7": 4.55, "Si146–C147": 1.87}}, {"state": "saddle 1", "is": "a saddle", "energy_eV": 1.24, "lengths_Å": {"C147–Si15": 2.06, "Si146–Ge7": 5.0, "Si146–C147": 2.23}, "angles_deg": {"Si146–C147–Si15": 122, "C147–Si146–Ge7": 150}, "imaginary_wavenumber_per_cm": 339, "stiff_vibrations_per_cm": [1418, 2202, 2231, 2923, 3113, 3174], "bonded_neighbours_Å": {"Ge7": "Si8 2.43, Ge23 2.51, Ge19 2.52", "Si15": "C147 2.06, Si31 2.34, Si27 2.36, Ge16 2.48", "Si146": "H152 1.48, H151 1.48, C147 2.23, Si11 2.34", "C147": "H148 1.09, H150 1.09, H149 1.10, Si15 2.06, Si146 2.23"}, "loewdin_charges_e": {"Ge7": -0.14, "Si15": 0.31, "Si146": 0.6, "C147": -0.69, "mean of all atoms": 0.03}, "gap_eV": {"r²SCAN+rVV10": 0.73, "HSE06-D3(BJ)": 1.1}, "dipole_e_Å": 0.31}, {"state": "intermediate 1", "is": "a minimum", "energy_eV": 0.63, "lengths_Å": {"C147–Si15": 1.89, "Si146–Ge7": 3.49, "Si146–C147": 4.7}, "other_bonds_since_the_reactants": "Ge23–Si146 formed"}, {"state": "saddle 2", "is": "a saddle", "energy_eV": 0.66, "lengths_Å": {"C147–Si15": 1.89, "Si146–Ge7": 3.21, "Si146–C147": 4.91}, "angles_deg": {"Si146–C147–Si15": 87, "C147–Si146–Ge7": 157}, "imaginary_wavenumber_per_cm": 56, "stiff_vibrations_per_cm": [1444, 1445, 2194, 2242, 3013, 3094, 3099], "bonded_neighbours_Å": {"Ge7": "Si8 2.44, Ge19 2.51, Ge23 2.60", "Si15": "C147 1.89, Si31 2.35, Si27 2.36, Ge16 2.51", "Si146": "H152 1.48, H151 1.49, Si11 2.22, Ge23 2.58", "C147": "H148 1.09, H150 1.09, H149 1.09, Si15 1.89"}, "loewdin_charges_e": {"Ge7": -0.13, "Si15": 0.38, "Si146": 0.46, "C147": -0.72, "mean of all atoms": 0.03}, "gap_eV": {"r²SCAN+rVV10": 0.65, "HSE06-D3(BJ)": 1.02}, "dipole_e_Å": 0.04, "other_bonds_since_the_reactants": "Ge23–Si146 formed"}, {"state": "the path's end", "is": "a minimum", "energy_eV": -0.14, "lengths_Å": {"C147–Si15": 1.88, "Si146–Ge7": 2.46, "Si146–C147": 5.71}, "stiff_vibrations_per_cm": [1441, 1442, 2151, 2173, 3013, 3099, 3106], "bonded_neighbours_Å": {"Ge7": "Si8 2.43, Si146 2.46, Ge23 2.44, Ge19 2.50", "Si15": "C147 1.88, Si31 2.36, Si27 2.36, Ge16 2.45", "Si146": "H152 1.49, H151 1.49, Si11 2.40, Ge7 2.46", "C147": "H148 1.09, H149 1.09, H150 1.09, Si15 1.88"}, "loewdin_charges_e": {"Ge7": -0.04, "Si15": 0.4, "Si146": 0.37, "C147": -0.72, "mean of all atoms": 0.03}, "moments_muB": {"cell": 0.0, "Si8": 0.59, "Ge16": -0.55}, "gap_eV": {"r²SCAN+rVV10": 0.72, "HSE06-D3(BJ)": 1.08}, "dipole_e_Å": 0.07}]}, "structures": {"about": "Positions in Å of the reacting groups and the atoms that hold them, with the vacuum along +z. The slab is periodic in its plane, so two bonded atoms may be printed a cell apart. The minima and saddles are r²SCAN+rVV10's.", "the path's start": "Ge7 8.29 3.84 15.79; Si8 10.54 3.83 14.87; Si11 8.42 7.75 15.32; Si15 8.85 11.54 14.83; Ge16 11.11 11.58 15.66; Ge19 7.78 2.01 14.15; Ge23 7.83 5.72 14.18; Si27 7.85 9.60 14.00; Si31 7.81 13.44 14.02; Si146 7.44 8.00 17.43; C147 7.66 9.74 18.07; H148 7.24 9.85 19.07; H149 8.71 10.02 18.12; H150 7.15 10.46 17.42; H151 5.99 7.68 17.29; H152 8.03 7.01 18.37", "saddle 1": "Ge7 8.29 3.82 15.81; Si8 10.54 3.83 14.88; Si11 8.42 7.79 15.20; Si15 8.63 11.48 15.17; Ge16 11.06 11.58 15.68; Ge19 7.78 2.00 14.15; Ge23 7.80 5.69 14.19; Si27 7.91 9.66 13.85; Si31 7.80 13.38 14.08; Si146 7.41 8.56 17.16; C147 7.73 10.74 16.86; H148 7.56 11.33 17.76; H149 8.66 10.15 16.92; H150 6.83 10.46 16.32; H151 5.93 8.49 17.25; H152 8.00 8.39 18.51", "saddle 2": "Ge7 8.33 3.68 15.79; Si8 10.59 3.80 14.87; Si11 8.56 7.90 15.17; Si15 8.54 11.53 15.36; Ge16 11.02 11.59 15.72; Ge19 7.79 1.93 14.09; Ge23 7.80 5.64 14.17; Si27 7.85 9.75 13.97; Si31 7.85 13.33 14.02; Si146 7.30 6.64 16.49; C147 7.59 11.51 17.00; H148 7.86 12.39 17.59; H149 7.86 10.62 17.57; H150 6.51 11.51 16.84; H151 5.82 6.73 16.44; H152 7.78 5.91 17.69", "the path's end": "Ge7 8.49 4.09 15.43; Si8 10.90 3.86 15.28; Si11 8.44 7.55 15.31; Si15 8.41 11.52 15.36; Ge16 10.86 11.55 15.30; Ge19 7.73 2.01 14.26; Ge23 7.91 5.80 13.78; Si27 7.82 9.57 14.17; Si31 7.84 13.39 14.03; Si146 7.66 5.90 16.87; C147 7.70 11.60 17.10; H148 8.06 12.49 17.62; H149 8.00 10.72 17.67; H150 6.60 11.64 17.07; H151 6.17 5.86 16.77; H152 8.03 5.94 18.31"}, "notes_on_the_results": {"doubts": ["A further relaxation, which began with an unpaired electron on each lone dangling bond, lowered the path's end by 0.16 eV and the lowest product by 0.26 eV in r²SCAN+rVV10, and the values use that form. The way to it wasn't calculated, and any other state with two such bonds may be too high by about as much.", "The program warned of the lowest product in HSE06-D3(BJ) (dispersion reference change).", "Another proposed path, which might be lower, came to nothing in DFT. A fragment took another site first."]}, "run_times": ["relaxations with the learned potential PET-MAD and D3(BJ) (152 atoms): 42 s on 8 vCPUs (Intel Xeon).", "r²SCAN+rVV10 relaxation in our DFT code, with the learned potential PET-MAD choosing the steps, 26 runs (152 to 154 atoms): 99 to 498 s each on 16 vCPUs (AMD EPYC, Intel Xeon).", "r²SCAN+rVV10 single point in our DFT code, with a search for lower electronic states, 29 runs (152 atoms): 166 to 709 s each on 16 vCPUs (AMD EPYC, Intel Xeon, Intel Xeon 6975P-C).", "search for the step's paths with the learned potential PET-MAD and D3(BJ) (152 atoms): 4,544 s on 16 vCPUs (AMD EPYC).", "r²SCAN+rVV10 search for saddles and their ends in our DFT code, with the learned potential PET-MAD choosing the steps (152 atoms): 6,249 s on 16 vCPUs (AMD EPYC).", "rev-vdW-DF2 single point in our DFT code, with a search for lower electronic states, 2 runs (152 atoms): 117 to 521 s each on 16 vCPUs (AMD EPYC, AMD EPYC 9755).", "RPBE single point in our DFT code, with a search for lower electronic states, 2 runs (152 atoms): 97 to 545 s each on 16 vCPUs (AMD EPYC, AMD EPYC 9755).", "HSE06-D3(BJ) single point in our DFT code, with a search for lower electronic states, 2 runs (152 atoms): 42 s each on one H100.", "rev-vdW-DF2 single points on 3 structures in our DFT code, with a search for lower electronic states (152 atoms): 450 s on 16 vCPUs (AMD EPYC).", "RPBE single points on 3 structures in our DFT code, with a search for lower electronic states (152 atoms): 374 s on 16 vCPUs (AMD EPYC).", "HSE06-D3(BJ) single points on 3 structures in our DFT code, with a search for lower electronic states (152 atoms): 92 s on one H100.", "r²SCAN+rVV10 force constants by finite differences in our DFT code, 4 runs (152 atoms): 1,800 to 5,383 s each on 16 vCPUs (AMD EPYC, Intel Xeon).", "search for the lowest product with the learned potential PET-MAD and D3(BJ) (152 atoms): 394 s on 16 vCPUs (Intel Xeon)."]}